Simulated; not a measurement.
{"title": "Infrared bands before and after a step. SiH₂* → SiH* + H*, bridging neighbouring atoms of two dimers in one row (Si and Ge) on Si(001)-2×1", "sort": "decomposition of an adsorbed fragment", "process": "epitaxy on Si from the vapour, or its doping, pretreatment or contamination", "equation": "SiH₂* → SiH* + H*", "surface": "Si(001)-2×1: rows of dimers, eight to a cell. It is clean but for the reacting site. The site is neighbouring atoms of two dimers in one row (Si and Ge), which the group bridges. In the equation, * marks a group on the surface.", "series": [{"series": "decomposition of an adsorbed fragment, as the site's atoms change (reaction: SiH₂* → SiH* + H*; crystal: Si; face: (001)-2×1; cover of the other sites: none; site: neighbouring atoms of two dimers in one row, bridged)", "what_changes": "the site's atoms", "here": "bridging neighbouring atoms of two dimers in one row (Si and Ge)"}, {"series": "decomposition of an adsorbed fragment, as the site changes (reaction: SiH₂* → SiH* + H*; crystal: Si; face: (001)-2×1; cover of the other sites: none; site's atoms: Si and Ge)", "what_changes": "the site", "here": "bridging neighbouring atoms of two dimers in one row (Si and Ge)"}], "method": {"structures": "The slab has 7 atomic layers, and was built at the bulk's r²SCAN+rVV10 lattice constants. Its lowest two layers are held, as is the underside's ending of H. The top's reconstruction and cover were chosen, and weren't tested against others. A learned potential (or in a few steps a rule) proposed the step's product, and r²SCAN+rVV10 in our DFT code relaxed it and the surface before the step. Lower forms may exist. The periodic cell is 15.37 by 15.37 Å at 90°, with about 10 Å of vacuum along z. For this record each method relaxed all but the 64 held atoms again, in that same cell, by our quasi-Newton optimiser on VASP's forces, to 0.015 eV/Å unless a doubt says otherwise.", "dft": "Plane-wave PAW DFT in VASP 6.6.1, with a cutoff of 520 eV, the single k-point (0.25, 0.25), Gaussian smearing of 0.02 eV, a dipole correction, and no spin unless a note says so. A value is r²SCAN+rVV10's unless it names another method.", "vibrations": "Each method's force constants are from central differences of its forces, at ±0.03 Å, or ±0.015 Å for an H on C, N, O, F or another H. Only the atoms whose positions are listed move: the added and the reacting groups, some other groups whose bond to H the step stretches, shortens or turns, and some of the atoms that hold them. The others are held in place, and atoms that a translation of the slab relates share their constants.", "bands": "A band gathers nearby modes with one assignment, and gives their summed intensity and their mean wavenumber, weighted by the intensities of r²SCAN+rVV10's modes. Another method's modes, and those with every moving H replaced by D, are matched by overlap, and left out where that is poor. Modes under 300 cm⁻¹ aren't given, nor the slab's own, nor most that are dark because like groups move out of phase. A band's coupling is the kinetic energy that the held neighbours would have as free masses, as a share of its own. It's stated from 4%, where the band is less sure, and the band is left out from 8%, or from 30% for a ligand's own motion. Some that are given still lie among the slab's own phonons, and would mix with them.", "assignments": "Our code makes the assignments, by each bond's share of the potential energy and the bends' kinetic energies. Shares are rough for bends, and for bonds in a ring or a bridge, so a name with a share under half is unsure too. “On” lists a group's bonded neighbours, and a dash says nothing of a bond's order. Symmetric and antisymmetric compare a bridge's bonds to like atoms, and otherwise the like bonds of the atom that is named first. A force constant is the Cartesian one between the bond's two atoms, along the bond, and not a valence one.", "intensities": "An intensity is the usual double-harmonic one, per mole of cells, for only the named directions of the field. The normal one is from the slope of the whole cell's dipole, so it includes the slab's screening, and is that for a field in the vacuum. That slope is found from the forces in fields of ±0.1 V/Å. The in-plane one sums both directions, from PBEsol's Born charges by perturbation theory, with no dipole correction. These are rough on so few k-points, and what their sum misses zero by is taken off the slab's own heavy atoms. No in-plane one is given for a structure with spin, a gap under 0.5 eV or Born charges that failed our checks, where a band that looks weak may be strong for a field along the surface.", "anharmonicity": "“With anharmonicity” is an estimate for stretches of H, which takes each bond as a Morse oscillator whose exponent is from DFT's forces at ±0.06 Å, with one exponent for all of a carbon's H. It's rough for hydrogen-bonded groups."}, "known_errors": ["Against 31 measured bands of groups on semiconductors, r²SCAN+rVV10's wavenumbers (with anharmonicity for stretches of H, and otherwise harmonic) are a median 0.6% off, or 12 cm⁻¹, with 12 too high. 30 are within 6%, and the worst is 7% off. Of 23 differences of 20 cm⁻¹ or more between like bands, 23 have the right sign, and their median error is 30%. That passed our marks, which were a median of 2.5%, nine in ten within 6%, four signs in five, and differences to 50%.", "Intensities weren't checked on surfaces. In 21 measured bands of 8 small gases, r²SCAN+rVV10's are a median 18% off, and lie between 0.7 and 1.6 times the measured ones, which are themselves unsure by 10 to 20%.", "On 10 structures, letting one more shell of atoms move moved the bands above 1200 cm⁻¹ by a median of under 0.1% (at most 0.9%), and moved or split the lower ones by a median 0.7% (at most 7.4%). The former's intensities of over 10 km/mol changed by a median of under 1% (at most 87%).", "On 10 structures, a cutoff of 800 eV with finer grids (or on a metal a finer k-mesh and semicore shells) moved the bands above 1200 cm⁻¹ by a median 0.4% (at most 0.9%), and moved or split the lower ones by a median 0.2% (at most 2.1%). The former's intensities of over 10 km/mol changed by a median 3% (at most 25%).", "Wavenumbers are unscaled, and are for this one structure at rest, with its periodic images moving in phase. Overtones, Fermi resonances, line widths, temperature, other conformers and sites, and coupling to groups that are held are all left out."], "before_the_step": {"moving_atoms": "GeSi₂H₂", "modes_given": "6 of 15", "bands": [{"assignment": "antisymmetric Si–H stretch of SiH₂ on Ge and Si", "at": "Si145", "modes": 1, "harmonic_per_cm": {"r²SCAN+rVV10": 2179, "rev-vdW-DF2": 2105, "PBEsol": 2107}, "with_anharmonicity_per_cm": 2098, "harmonic_with_D_per_cm": 1575, "normal_intensity_km_per_mol": {"r²SCAN+rVV10": 37, "rev-vdW-DF2": 39, "PBEsol": 33}, "bond_Å": {"r²SCAN+rVV10": 1.49, "rev-vdW-DF2": 1.503, "PBEsol": 1.506}, "force_constant_eV_per_Å2": 16.3}, {"assignment": "symmetric Si–H stretch of SiH₂ on Ge and Si", "at": "Si145", "modes": 1, "harmonic_per_cm": {"r²SCAN+rVV10": 2155, "rev-vdW-DF2": 2077, "PBEsol": 2079}, "with_anharmonicity_per_cm": 2074, "harmonic_with_D_per_cm": 1542, "normal_intensity_km_per_mol": {"r²SCAN+rVV10": 29, "rev-vdW-DF2": 28, "PBEsol": 26}, "bond_Å": {"r²SCAN+rVV10": 1.491, "rev-vdW-DF2": 1.504, "PBEsol": 1.507}, "force_constant_eV_per_Å2": 16.2}, {"assignment": "scissor of SiH₂ on Ge and Si", "at": "Si145", "modes": 1, "harmonic_per_cm": {"r²SCAN+rVV10": 907, "rev-vdW-DF2": 875, "PBEsol": 853}, "harmonic_with_D_per_cm": 657, "normal_intensity_km_per_mol": {"r²SCAN+rVV10": 47, "rev-vdW-DF2": 44, "PBEsol": 41}}, {"assignment": "wag of SiH₂ on Ge and Si", "at": "Si145", "modes": 1, "harmonic_per_cm": {"r²SCAN+rVV10": 646, "rev-vdW-DF2": 613, "PBEsol": 603}, "harmonic_with_D_per_cm": 485, "normal_intensity_km_per_mol": {"r²SCAN+rVV10": 0.3, "rev-vdW-DF2": 0.3, "PBEsol": 0.2}}, {"assignment": "twist of SiH₂ on Ge and Si", "at": "Si145", "modes": 1, "harmonic_per_cm": {"r²SCAN+rVV10": 586, "rev-vdW-DF2": 556, "PBEsol": 551}, "harmonic_with_D_per_cm": 428, "normal_intensity_km_per_mol": {"r²SCAN+rVV10": 0.1, "rev-vdW-DF2": 0.1, "PBEsol": 0.1}}, {"assignment": "rock of SiH₂ on Ge and Si", "at": "Si145", "share_percent": 71, "mixed_with": "motion of the slab's own bonds (22%)", "modes": 1, "harmonic_per_cm": {"r²SCAN+rVV10": 415, "rev-vdW-DF2": 391, "PBEsol": 384}, "harmonic_with_D_per_cm": 343, "normal_intensity_km_per_mol": {"r²SCAN+rVV10": 0.5, "rev-vdW-DF2": 0.5, "PBEsol": 0.5}}], "agreement": "rev-vdW-DF2's wavenumbers lie a mean 4.4% below r²SCAN+rVV10's, and it agrees on the order of 3 of 3 pairs of bands 20 to 200 cm⁻¹ apart. PBEsol's wavenumbers lie a mean 5.5% below r²SCAN+rVV10's, and it agrees on the order of 3 of 3 pairs of bands 20 to 200 cm⁻¹ apart.", "positions_Å": "Si11 8.42 7.90 13.73; Ge15 8.35 11.36 13.79; Si145 7.62 9.54 15.28; H146 6.13 9.53 15.19; H147 8.01 9.53 16.72"}, "after_the_step": {"moving_atoms": "GeSi₄H₂", "modes_given": "8 of 21", "bands": [{"assignment": "Si–H stretch of SiH on three Si", "at": "Si12", "modes": 1, "harmonic_per_cm": {"r²SCAN+rVV10": 2160, "rev-vdW-DF2": 2080, "PBEsol": 2091}, "with_anharmonicity_per_cm": 2080, "harmonic_with_D_per_cm": 1554, "normal_intensity_km_per_mol": {"r²SCAN+rVV10": 9.7, "rev-vdW-DF2": 10, "PBEsol": 8.0}, "in_plane_intensity_km_per_mol": {"PBEsol": 8.6}, "bond_Å": {"r²SCAN+rVV10": 1.492, "rev-vdW-DF2": 1.506, "PBEsol": 1.507}, "force_constant_eV_per_Å2": 16.1}, {"assignment": "Si–H stretch of SiH on Ge and two Si", "at": "Si145", "modes": 1, "harmonic_per_cm": {"r²SCAN+rVV10": 2086, "rev-vdW-DF2": 1990, "PBEsol": 1982}, "with_anharmonicity_per_cm": 2001, "harmonic_with_D_per_cm": 1501, "normal_intensity_km_per_mol": {"r²SCAN+rVV10": 3.3, "rev-vdW-DF2": 2.4, "PBEsol": 2.4}, "in_plane_intensity_km_per_mol": {"PBEsol": 270}, "bond_Å": {"r²SCAN+rVV10": 1.504, "rev-vdW-DF2": 1.521, "PBEsol": 1.526}, "force_constant_eV_per_Å2": 15.3}, {"assignment": "bend of SiH on Ge and two Si", "at": "Si145", "share_percent": 66, "mixed_with": "bend of SiH on three Si (30%)", "modes": 1, "harmonic_per_cm": {"r²SCAN+rVV10": 628, "rev-vdW-DF2": 601, "PBEsol": 595}, "harmonic_with_D_per_cm": 476, "normal_intensity_km_per_mol": {"r²SCAN+rVV10": 0.1, "rev-vdW-DF2": 0.0, "PBEsol": 0.1}, "in_plane_intensity_km_per_mol": {"PBEsol": 540}}, {"assignment": "bend of SiH on three Si", "at": "Si12", "modes": 2, "harmonic_per_cm": {"r²SCAN+rVV10": 614, "rev-vdW-DF2": 587, "PBEsol": 578}, "range_per_cm": [611, 621], "harmonic_with_D_per_cm": 454, "normal_intensity_km_per_mol": {"r²SCAN+rVV10": 0.1, "rev-vdW-DF2": 0.1, "PBEsol": 0.0}, "in_plane_intensity_km_per_mol": {"PBEsol": 360}}, {"assignment": "Si–Si stretch of SiH on Ge and two Si", "at": "Si145", "share_percent": 47, "mixed_with": "motion of the slab's own bonds (43%)", "modes": 1, "harmonic_per_cm": {"r²SCAN+rVV10": 486, "rev-vdW-DF2": 466, "PBEsol": 472}, "harmonic_with_D_per_cm": 491, "normal_intensity_km_per_mol": {"r²SCAN+rVV10": 0.0, "rev-vdW-DF2": 0.0, "PBEsol": 0.0}, "in_plane_intensity_km_per_mol": {"PBEsol": 52}, "bond_Å": {"r²SCAN+rVV10": 2.348, "rev-vdW-DF2": 2.368, "PBEsol": 2.356}, "force_constant_eV_per_Å2": 7.2}, {"assignment": "bend of SiH on Ge and two Si", "at": "Si145", "share_percent": 56, "mixed_with": "motion of the slab's own bonds (37%)", "modes": 1, "harmonic_per_cm": {"r²SCAN+rVV10": 469, "rev-vdW-DF2": 449, "PBEsol": 437}, "normal_intensity_km_per_mol": {"r²SCAN+rVV10": 0.0, "rev-vdW-DF2": 0.0, "PBEsol": 0.0}, "in_plane_intensity_km_per_mol": {"PBEsol": 3.0}}, {"assignment": "Ge–Si stretch of SiH on Ge and two Si", "at": "Si145", "share_percent": 50, "mixed_with": "motion of the slab's own bonds (37%)", "coupling_percent": 8, "modes": 1, "harmonic_per_cm": {"r²SCAN+rVV10": 309, "rev-vdW-DF2": 293, "PBEsol": 299}, "harmonic_with_D_per_cm": 300, "normal_intensity_km_per_mol": {"r²SCAN+rVV10": 0.5, "rev-vdW-DF2": 0.3, "PBEsol": 0.3}, "in_plane_intensity_km_per_mol": {"PBEsol": 45}, "bond_Å": {"r²SCAN+rVV10": 2.408, "rev-vdW-DF2": 2.44, "PBEsol": 2.422}, "force_constant_eV_per_Å2": 6.0}], "agreement": "rev-vdW-DF2's wavenumbers lie a mean 4.4% below r²SCAN+rVV10's, and it agrees on the order of 7 of 7 pairs of bands 20 to 200 cm⁻¹ apart. PBEsol's wavenumbers lie a mean 4.6% below r²SCAN+rVV10's, and it agrees on the order of 7 of 7 pairs of bands 20 to 200 cm⁻¹ apart.", "positions_Å": "Si11 8.53 7.75 13.65; Si12 10.92 7.72 13.69; Ge15 8.65 11.47 13.69; Si27 7.81 9.57 12.27; Si145 7.60 9.59 14.76; H146 6.10 9.57 14.65; H147 11.34 7.73 15.12"}, "difference_spectrum": {"about": "r²SCAN+rVV10's harmonic spectrum of the moving groups alone, after the step less before, for a field along the normal, with Gaussian lines 20 cm⁻¹ wide at half height. These are its largest peaks above 970 cm⁻¹ that come from the bands given, each as the km/mol of one line of the same height. A band that only shifts makes a loss beside a gain, though one of the two can be too low or too weak to be listed. Gases aren't included. Nor are any groups that were held, whose intensities can change by as much or more, as an adsorbate screens or turns them.", "peaks": [{"per_cm": 2179, "loss": 37, "mostly": "antisymmetric Si–H stretch of SiH₂ on Ge and Si"}, {"per_cm": 2154, "loss": 22, "mostly": "symmetric Si–H stretch of SiH₂ on Ge and Si"}, {"per_cm": 2086, "gain": 3.3, "mostly": "Si–H stretch of SiH on Ge and two Si"}]}, "notes": ["The runs before the step had spin. They started from the moments of our DFT code's search for the lowest electronic state, and r²SCAN+rVV10's held the total moment at 0 μB. No other state was tried in VASP.", "Each run's warm-up is at the atoms' fixed density, where VASP warns that the stress and forces aren't correct. Those forces aren't used."], "run_times": ["r²SCAN+rVV10 relaxation in VASP, after a rough warm-up in PBEsol, 2 runs (147 atoms): 1,473 to 2,156 s each on 32 vCPUs (AMD EPYC, Intel Xeon).", "r²SCAN+rVV10 force constants and dipole derivatives by finite differences in VASP, after a rough warm-up in PBEsol, 5 runs (147 atoms): 6,033 to 15,762 s each on 32 vCPUs (AMD EPYC, Intel Xeon).", "r²SCAN+rVV10 forces in two fields along the normal in VASP, after a rough warm-up in PBEsol, 2 runs (147 atoms): 682 to 3,025 s each on 32 vCPUs (Intel Xeon).", "rev-vdW-DF2 relaxation in VASP, after a rough warm-up in PBEsol (147 atoms): 1,327 s on 32 vCPUs (AMD EPYC).", "rev-vdW-DF2 force constants and dipole derivatives by finite differences in VASP, after a rough warm-up in PBEsol, 2 runs (147 atoms): 2,339 to 9,413 s each on 32 vCPUs (AMD EPYC).", "rev-vdW-DF2 forces in two fields along the normal in VASP, after a rough warm-up in PBEsol (147 atoms): 1,459 s on 32 vCPUs (AMD EPYC).", "PBEsol relaxation in VASP, after a rough warm-up in PBEsol (147 atoms): 1,915 s on 32 vCPUs (AMD EPYC).", "PBEsol force constants and dipole derivatives by finite differences in VASP, after a rough warm-up in PBEsol (147 atoms): 8,442 s on 32 vCPUs (AMD EPYC).", "PBEsol forces in two fields along the normal in VASP, after a rough warm-up in PBEsol (147 atoms): 1,349 s on 32 vCPUs (AMD EPYC).", "rev-vdW-DF2 relaxation in VASP, after a rough warm-up in PBEsol (147 atoms): 2,180 s on 16 vCPUs (AMD EPYC).", "rev-vdW-DF2 force constants and dipole derivatives by finite differences in VASP, after a rough warm-up in PBEsol (147 atoms): 13,841 s on 16 vCPUs (Intel Xeon).", "rev-vdW-DF2 forces in two fields along the normal in VASP, after a rough warm-up in PBEsol (147 atoms): 1,139 s on 16 vCPUs (AMD EPYC).", "PBEsol relaxation in VASP, after a rough warm-up in PBEsol (147 atoms): 1,019 s on 16 vCPUs (AMD EPYC).", "PBEsol force constants and dipole derivatives by finite differences in VASP, after a rough warm-up in PBEsol (147 atoms): 7,085 s on 16 vCPUs (AMD EPYC).", "PBEsol Born charges by perturbation theory in VASP, after a rough warm-up in PBEsol (147 atoms): 3,223 s on 16 vCPUs (AMD EPYC).", "PBEsol forces in two fields along the normal in VASP, after a rough warm-up in PBEsol (147 atoms): 536 s on 16 vCPUs (AMD EPYC)."]}